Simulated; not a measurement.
{"step": "SiI2N(C(CH3)(NCH3))(CH3)* → Me-amd* + SiI2*", "abbreviations": {"Me-amd": "N,N'-dimethylacetamidinate, C4H9N2"}, "face": "NiSi(111)", "about": "Part of a network of reactions for the thermal atomic layer deposition of NiSi on itself. The slab was cut from the crystal at rev-vdW-DF2's lattice (a = 5.156, b = 3.364, c = 5.600 Å), and is 8.2 Å thick, with its lowest 57% of atoms held and Ni and Si outermost. In rev-vdW-DF2 it had the lowest surface energy, by only 1 to 3%, of 39 endings of 9 low-index faces that aren't polar, each in its smallest cell, at chemical potentials midway between those of the film's equilibria with its two neighbouring solids. In rev-vdW-DF2's tests of this slab with Cl, CO and an adatom, a finer k-mesh than the energies' moved an energy of adsorption by up to 0.01 eV (0.8%), a wider cell (where the site was the same) by 0.009 eV (0.7%), and more held layers by 0.03 eV (2.3%), where the percentages are of those energies' mean size.", "method": "Plane-wave PAW DFT in our DFT code. rev-vdW-DF2 made the structures and vibrations, from starts that learned potentials proposed, and r²SCAN+rVV10, optB88-vdW and RPBE are single points on those structures. optB88-vdW is close kin to rev-vdW-DF2, so their agreement shows little, and RPBE has no dispersion, so it binds large fragments too weakly. A star marks what is adsorbed. Each fragment is alone in its cell on a clean face, where a film that grows is crowded and rough. Energies are electronic, with no zero-point energy unless they say so. The slab is Ni42Si48, with its lowest 51 atoms held, in a cell of 1.16 nm² by 25 Å, with a dipole correction. Its k-mesh is 2×2 shifted for structures and 3×3 shifted for energies, which are extrapolated from a Gaussian smearing of 0.2 eV. Each energy had a search for lower electronic states. rev-vdW-DF2's also tested for a magnet, and the other methods have spin only where it found one. Wavenumbers are with the slab held still, so by the reduced mass the stretch of a bond to one of its atoms is too low, by up to about half where that atom is much the lighter. Reactants and products are each at their lowest found, and apart, from runs that aren't among those timed here. Atoms count as bonded within 1.22 times the sum of their covalent radii plus 0.1 Å, and hollows of different stacking aren't told apart.", "search": "The learned potential PET-MAD began 18 scans and 40 guesses with the bonds half made, and refined the lowest, which it also tried at 24 other places. Another learned potential climbed from 32 copies of the lowest tops. DFT tried 1 of the lowest paths, and a lower one may exist. Moves between sites and conformers are taken to be faster than the step. One calculator jumped between all these structures, which is the likely cause of any warning on its trajectory's energy.", "known_errors": ["Against 15 barriers of small molecules on Ru, Rh, Ir and NiAl, derived from measurements (three are those of functionals that match molecular beams, one of them RPBE), the mean absolute error was 0.41 eV (46% of the mean size) in rev-vdW-DF2, 0.50 (55%) in r²SCAN+rVV10, 0.35 (39%) in optB88-vdW and 0.16 (18%) in RPBE. On average rev-vdW-DF2 put the 7 from the gas 0.56 eV (77%) too low, the 5 splittings on the surface 0.29 eV (31%) too low and the 3 recombinations 0.28 eV (22%) too high. In rev-vdW-DF2, 29 differences between them of over 0.2 eV (0.87 on average) were 58% off, and 86% had the right sign. So rev-vdW-DF2 missed our pass mark (0.2 eV and 25%, with differences under 50% off and 85% right in sign). RPBE met it. Trends between faces are barely tested. No measured case had a halogen, a precursor or a large ligand, or was on Mo or a silicide.", "A random 162 steps were searched again on PET-MAD alone, about three times as hard and from another seed. In rev-vdW-DF2 its top was over 0.1 eV lower (about 14% of a typical barrier) in 24, and that much higher in 11. Only 10 of the lower ones were converged saddles that lead to the products, and those were at most 0.5 eV lower.", "As a test of the program alone, VASP made r²SCAN+rVV10 single points on the same structures for 1099 steps of smaller fragments without spin. Its barriers differed from our DFT code's by a mean 0.004 eV (0.6% of their mean size), and by at most 0.03."], "outcome": "On the lowest proposed path DFT couldn't converge this step's saddle, so the barrier is only an estimate, which may be too high or too low. The top is no stationary point: DFT relaxed it with its reacting coordinates held where PET-MAD's path was highest, and with springs on any other bond within the adsorbate that was about to part. ", "reaction_energy_eV": {"rev-vdW-DF2": -0.39, "r²SCAN+rVV10": -0.67, "optB88-vdW": -0.3, "RPBE": -0.79, "range": "0.49 eV, 91% of their mean size (0.37 eV without RPBE)", "signs": "agree"}, "in_rev-vdW-DF2": {"apart": {"SiI2N(C(CH3)(NCH3))(CH3)*": "N to 2 Si; C to 1 Si; Si to 1 Ni", "Me-amd*": "N to 1 Si (×2)", "SiI2*": "I to 1 Si; Si to 1 Ni and 3 Si"}, "at_the_top": {"bonds_to_the_slab_Å": {"N5–Si(s)": [1.79], "C6–Si(s)": [2.02], "N11–Si(s)": [1.82], "Si16–Ni(s)": [2.18]}, "own_bonds_Å": {"C1–N5": 1.46, "N5–C6": 1.48, "C6–C7": 1.52, "C6–N11": 1.49, "N11–C12": 1.47, "Si16–I17": 2.54, "Si16–I18": 2.52}, "bader_charge_e": -1.69, "bader_charges_e": {"C1": 0.33, "N5": -1.38, "C6": 0.08, "C7": 0.02, "N11": -1.33, "C12": 0.31, "Si16": 0.95, "I17": -0.42, "I18": -0.41}, "work_function_eV": {"clean": 4.92, "with_it": 4.48}, "d_band_centre_of_the_bonded_atoms_when_clean_eV": -2.02, "largest_move_of_a_slab_atom_Å": 0.39}}, "notes_on_the_results": {"doubts": ["SiI2* moves an atom of the slab by 0.88 Å, so it doesn't simply lie on the face as that was cut."]}, "run_times": ["a search for a fragment's poses with the learned potential PET-MAD (108 atoms): 1,075 s on 16 vCPUs (AMD EPYC).", "a search for a step's saddles with the learned potential PET-MAD (108 atoms): 1,664 s on 16 vCPUs (AMD EPYC).", "rev-vdW-DF2 search for a saddle and its ends in our DFT code, with the learned potential PET-MAD choosing the steps (108 atoms): 1,231 s on 16 vCPUs (Intel Xeon).", "rev-vdW-DF2 relaxation of a slab in our DFT code (90 atoms): 40 s on 16 vCPUs (AMD EPYC).", "rev-vdW-DF2 single point on a slab in our DFT code, with a search for lower electronic states, 3 runs (90 to 108 atoms): 27 to 289 s each on 16 vCPUs (AMD EPYC).", "r²SCAN+rVV10 single point on a slab in our DFT code, with a search for lower electronic states, 2 runs (90 to 108 atoms): 126 to 377 s each on 16 vCPUs (AMD EPYC, Intel Xeon).", "optB88-vdW single point on a slab in our DFT code, with a search for lower electronic states, 2 runs (90 to 108 atoms): 44 to 60 s each on 16 vCPUs (AMD EPYC).", "RPBE single point on a slab in our DFT code, with a search for lower electronic states, 2 runs (90 to 108 atoms): 29 to 55 s each on 16 vCPUs (AMD EPYC).", "searches for saddles and their ends with a learned potential, and not DFT (108 atoms): 33 s on one shared H100.", "rev-vdW-DF2 force constants of an adsorbate by finite differences in our DFT code, 3 runs (108 atoms): 594 to 864 s each on 16 vCPUs (AMD EPYC)."]}